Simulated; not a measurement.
{"formula": "C22H16Cd2N6O8", "space_group": "P-1", "property": "relaxed structure and formation energy", "method": {"name": "r²SCAN+rVV10", "program": "dft", "known_error": "On molecular and organic crystals with hydrogen in our tests, none with a Hubbard U, it put 14 formation energies 0.1 eV per atom below their measured enthalpies, and made volumes 5% too small, on average. Its competing phases and elements may have used any of our builds. Put on one zero, their energies agreed within 0.13 meV per atom in nine of ten, but about one magnetic run in fifty ended in another state."}, "notes": ["DFT took every step of the relaxation. No distortion of lower symmetry was looked for, except any that an order of spins or orbitals brings, so the crystal may be unstable against one.", "The hull is built from a list of measured and predicted phases of these elements, in the same method. Most of those were relaxed by a learned potential and then loosely by DFT, which in a few left the potential's cell as it was.", "The formation energy leaves out zero-point energy, which matters with so much hydrogen.", "An organic compound can lie far above the hull and still keep, since its bonds change only over high barriers.", "The groups are judged by their atoms' distances, and leave out bonds to metals.", "A label such as C1 counts that element's sites, in the structure's order.", "The formation energy is relative to hcp Cd, graphite, O₂ molecules, N₂ molecules and H₂ molecules.", "Our list of phases has no other structure of this formula, so none was compared.", "The gap in r²SCAN+rVV10 is typically 20 to 30% too narrow, by our tests."], "caution": "Some of these results are doubtful; see the notes after them.", "structure": {"cell": {"a": 7.32, "b": 8.474, "c": 9.728, "alpha": 83.35, "beta": 68.65, "gamma": 84.14}, "sites": [["Cd", "2i", 0.2365, 0.0896, 0.0299], ["C", "2i", -0.0212, 0.6548, 0.5485], ["C", "2i", 0.1149, 0.6178, 0.3922], ["C", "2i", 0.0698, 0.3511, 0.8343], ["C", "2i", 0.0804, 0.4875, 0.7328], ["C", "2i", 0.1609, 0.9595, 0.7683], ["C", "2i", 0.3134, 0.0067, 0.495], ["C", "2i", 0.3277, 0.4319, 0.8856], ["C", "2i", 0.3282, 0.5693, 0.7938], ["C", "2i", 0.3379, 0.981, 0.6314], ["C", "2i", 0.4268, 0.0507, 0.2246], ["C", "2i", 0.4729, 0.026, 0.3637], ["O", "2i", -0.0048, 0.9869, 0.7552], ["O", "2i", 0.183, 0.9148, 0.8906], ["O", "2i", 0.3588, 0.1854, 0.1916], ["O", "2i", 0.4418, 0.93, 0.1536], ["N", "2i", -0.04, 0.5135, 0.6524], ["N", "2i", 0.1939, 0.3254, 0.9062], ["N", "2i", 0.2079, 0.5975, 0.7177], ["H", "2i", -0.0396, 0.2649, 0.8587], ["H", "2i", 0.1683, 0.3083, 0.4525], ["H", "2i", 0.1243, 0.724, 0.316], ["H", "2i", 0.0316, 0.7495, 0.5877], ["H", "2i", 0.1665, 0.0108, 0.4923], ["H", "2i", 0.2633, 0.5816, 0.3911], ["H", "2i", 0.4299, 0.405, 0.9435], ["H", "2i", 0.4301, 0.6591, 0.781]], "relaxed_in": "r²SCAN+rVV10", "before_relaxation": {"source": "a measured one from the Crystallography Open Database", "space_group": "P-1", "cell": {"a": 7.498, "b": 8.676, "c": 9.793, "alpha": 82.62, "beta": 67.51, "gamma": 84.25}, "sites": [["Cd", "2i", 0.2441, 0.0848, 0.0324], ["C", "2i", 0.0418, 0.6407, 0.5339], ["C", "2i", 0.099, 0.6099, 0.3795], ["C", "2i", 0.1054, 0.3432, 0.8285], ["C", "2i", 0.1243, 0.476, 0.7252], ["C", "2i", 0.1683, 0.9557, 0.7749], ["C", "2i", 0.3161, 0.0085, 0.4999], ["C", "2i", 0.3288, 0.4278, 0.9018], ["C", "2i", 0.339, 0.5599, 0.8085], ["C", "2i", 0.3418, 0.9802, 0.6346], ["C", "2i", 0.4229, 0.0538, 0.2285], ["C", "2i", 0.4706, 0.0272, 0.3663], ["O", "2i", 0.006, 0.9786, 0.7635], ["O", "2i", 0.1914, 0.9158, 0.896], ["O", "2i", 0.3528, 0.1826, 0.198], ["O", "2i", 0.438, 0.9363, 0.158], ["N", "2i", 0.0277, 0.497, 0.6333], ["N", "2i", 0.2088, 0.318, 0.9114], ["N", "2i", 0.2409, 0.5853, 0.7207], ["H", "2i", 0.0164, 0.2713, 0.8379], ["H", "2i", 0.0823, 0.3013, 0.4351], ["H", "2i", 0.0937, 0.7066, 0.319], ["H", "2i", 0.1358, 0.7046, 0.5419], ["H", "2i", 0.1915, 0.0149, 0.5], ["H", "2i", 0.2309, 0.5659, 0.3433], ["H", "2i", 0.4046, 0.4135, 0.9591], ["H", "2i", 0.4192, 0.6359, 0.8065]]}}, "values": {"formation_energy_eV_per_atom": -0.316, "energy_above_hull_meV_per_atom": 211, "cohesive_energy_eV_per_atom": 5.15, "band_gap_eV": 2.08, "gap_is_direct": false, "least_direct_gap_eV": 2.2, "density_g_per_cm3": 2.14, "volume_Å3_per_atom": 10.32, "magnetic_order": "none", "covalent_groups_of_non_metals_per_formula_unit": {"C12H14N6": 1, "C10H2O8": 1}, "dimensions_of_bonding": 3, "is_polar": false, "nearest_neighbours_Å": {"C–H": 1.08, "C–O": 1.25, "C–N": 1.32, "C–C": 1.38, "Cd–O": 2.24}, "neighbours": {"Cd": "6 O (5 at 2.24 to 2.46 and 1 at 2.88 Å) and 1 N at 2.26 Å", "C1 and C2": "2 H at 1.09 Å (108 to 109° apart), 1 N at 1.46 Å and 1 C at 1.53 Å (N–C–C 109 to 111°)", "C3, C7 and C8": "1 H at 1.08 to 1.09 Å, 1 N at 1.32 to 1.34 Å and 1 C at 1.38 to 1.42 Å (N–C–C 119 to 123°)", "C4": "2 N at 1.34 and 1.36 Å and 1 C at 1.42 Å", "C5 and C10": "2 O at 1.25 to 1.27 Å (123° apart) and 1 C at 1.49 to 1.50 Å", "C6": "1 H at 1.08 Å and 2 C at 1.39 Å (C–C–C 121°)", "C9 and C11": "3 C at 1.39 to 1.50 Å", "O1 and O3": "1 C at 1.25 to 1.26 Å and 1 Cd at 2.24 to 2.32 Å (C–O–Cd 93 to 109°)", "O2": "1 C at 1.27 Å and 2 Cd at 2.27 and 2.88 Å", "O4": "1 C at 1.27 Å and 2 Cd at 2.38 and 2.46 Å", "N1": "3 C (1 at 1.36 and 2 at 1.46 Å)", "N2": "2 C at 1.32 and 1.34 Å (119° apart) and 1 Cd at 2.26 Å", "N3": "2 C at 1.33 and 1.34 Å (118° apart)", "H1, H2, H3, H4, H5, H6, H7 and H8": "1 C at 1.08 to 1.09 Å"}, "shortest_distances_of_other_pairs_Å": {"Cd–C": 2.71, "Cd–Cd": 3.86}, "lowest_mixture_of_other_formulas": [{"formula": "NH4CH2O2N", "space_group": "Ibam", "share_of_atoms": 0.509, "formation_energy_eV_per_atom": -0.731, "structure_is_from": "the Materials Project"}, {"formula": "C", "share_of_atoms": 0.343}, {"formula": "CdO", "space_group": "Fm-3m", "share_of_atoms": 0.056, "formation_energy_eV_per_atom": -1.313, "structure_is_from": "the Materials Project"}, {"formula": "CdCO3", "space_group": "R-3c", "share_of_atoms": 0.046, "formation_energy_eV_per_atom": -1.547, "structure_is_from": "the Materials Project"}, {"formula": "C3H6N6", "space_group": "P2_1/c", "share_of_atoms": 0.046, "formation_energy_eV_per_atom": -0.23}], "energy_above_that_mixture_meV_per_atom": 211}, "measured": ["Measured at an unlisted temperature: a = 7.498 Å, b = 8.676 Å, c = 9.793 Å, α = 82.62°, β = 67.51° and γ = 84.25° (Lee et al., CrystEngComm, 2011; COD 7205721). The relaxed volume is 4.4% smaller. In the measured cell, the relaxed fractional coordinates put the farthest atom 0.82 Å from its measured place."], "notes_on_the_results": {"notes": ["The crystal's relaxation moved far from the starting structure.", "Through its 6 O and 1 N, Cd shares edges with 2 Cd. That count leaves out C.", "Started from a learned potential's guess instead, DFT ends with 34 of the 54 atoms over 0.15 Å from the places that are given, by up to 1.52 Å for H, in a cell that is strained by up to 7%. That is 6 meV lower for all 54 atoms together, though on another k-mesh.", "No moments survive from a start with parallel spins.", "The band gap is indirect, from the zone-boundary point k = (0.5, 0, 0) to the zone-boundary point k = (0, 0.5, 0.5). The least direct gap lies at the zone-boundary point k = (0.5, 0.5, 0). Here k is in the reciprocal axes of the conventional cell."]}, "run_times": {"relaxation_and_ground_state": ["The learned potential PET-MAD, first guess at the structure, which DFT may not use (54 atoms): 51 s on 4 vCPUs (AMD EPYC).", "r²SCAN+rVV10 single point, 4 runs (54 atoms): from 17 s (18 k-points, spin-polarised) to 30 s (72 k-points) on 16 vCPUs (AMD EPYC), summing to 90 s.", "r²SCAN+rVV10 relaxation, 4 runs (54 atoms): from 13 s (3×3×3 k-mesh, 2 steps) to 52 s (18 k-points, 16 steps) on 16 vCPUs (AMD EPYC), summing to 1.9 min.", "r²SCAN+rVV10 single point with band energies, 2 runs (54 atoms, 18 k-points): 31 s (bands at 84 k-points) and 51 s (bands at 39 k-points) on 16 vCPUs (AMD EPYC).", "Together these used 80 vCPU-minutes."]}}